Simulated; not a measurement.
{"material": "amorphous B₀.₈Al₀.₂O₁.₅ on GaN", "family": "amorphous insulators on GaN and silicon carbide", "design": {"channel": "GaN", "host": "B", "guest": "Al", "share": 0.2, "nitrogen": 0}, "what": "one periodic stack of amorphous B₀.₈Al₀.₂O₁.₅ and GaN(0001), with two interfaces", "formula": "Al11Ga120B43H18N120O90", "method": "Quenched from the melt with the learned potential PET-MAD, and partly relaxed in r²SCAN with the channel's inner planes held. The barriers use this stack's line-up, HSE06 edges for the channel, and dielectric-dependent PBE0 edges for the vibrating glass. The channel is two mirrored halves, whose backs are capped with hydrogen and face each other across a gap.", "check_against_measurements": {"summary": "Barriers for holes were compared with 18 photoemission values from three groups, mostly of simple oxides on GaN. A change of insulator within one group's values was 0.63 eV off, against 1.03 eV for predicting no change, but among the metal oxides alone it was hardly better than predicting no change. Barriers for electrons failed the same check (1.6 eV off, no better than no change), and oxynitrides, the interface's own dipole and the other properties are unchecked.", "properties": {"barrier for holes": {"bar": "missed, with an error in a change of 0.63 eV, where 0.5 was allowed and predicting no change gives 1.03", "least_change_taken_as_resolved": "0.65 eV"}}, "failed": {"barrier for electrons": "an error in a change of 1.63 eV, against a bar of 0.50 and 1.60 for predicting no change"}}, "known_limit": "Against 12 measured cases on GaN and SiC, ten of this method's conduction edges were within about 0.8 eV, as often high as low. MgO's was about 3 eV too low, and that of an oxide of Al and Ti 1.5 eV too high. So a change in the barrier for electrons between insulators was no better than predicting none.", "caveats": ["By our own rule, a cell is partly crystallised if its cations' strongest Bragg peak is over half a perfect crystal's. Glassy ones have 0.15 to 0.4 of it, and some lie between.", "The hybrid's gaps of these glasses can miss those of real films by about 2 eV either way. Silica's is 9.9 eV against a measured 8.9 (Afanas'ev and Stesmans, 2000), and MgO's barriers on GaN are 2.3 eV for holes and 0.1 for electrons, against a measured 1.2 and 2.8 (Supardan and colleagues, 2019)."], "quench_ps": 13.8, "partly_crystallised": false, "strongest_bragg_peak_of_the_cations": 0.174, "barriers_ev": {"electrons": 3.022, "holes": 3.14}, "r2scan_gap_at_one_k_point_ev": 2.198, "largest_force_left_ev_angstrom": 0.085, "structure_from_learned_potential": {"lattice_angstrom": [[9.567, 5.524, 0.0], [-9.567, 5.524, 0.0], [0.0, 0.0, 48.286]], "sites_fractional": [["Ga", 0.9982, 0.4951, 0.5786], ["Ga", 0.1652, 0.8325, 0.5748], ["Ga", 0.0022, 0.0052, 0.58], ["Ga", 0.1664, 0.3349, 0.581], ["Ga", 0.3349, 0.6665, 0.5813], ["Ga", 0.3244, 0.1587, 0.5816], ["Ga", 0.4969, 0.4927, 0.5818], ["Ga", 0.6688, 0.8365, 0.5797], ["Ga", 0.4986, 0.9941, 0.5808], ["Ga", 0.6679, 0.3318, 0.5799], ["Ga", 0.8367, 0.665, 0.5829], ["Ga", 0.8334, 0.1637, 0.5829], ["N", 0.1654, 0.6648, 0.5676], ["N", 0.3329, 0.9972, 0.5668], ["N", 0.1681, 0.1719, 0.5667], ["N", 0.3345, 0.5002, 0.568], ["N", 0.4982, 0.8306, 0.5666], ["N", 0.4969, 0.3247, 0.5683], ["N", 0.6671, 0.6642, 0.57], ["N", 0.8364, 0.0026, 0.5669], ["N", 0.6671, 0.1634, 0.5686], ["N", 0.8323, 0.4981, 0.5668], ["N", 0.9986, 0.8336, 0.5674], ["N", 0.9981, 0.3293, 0.5667], ["Ga", 0.167, 0.6654, 0.5266], ["Ga", 0.3348, 0.0014, 0.5266], ["Ga", 0.1671, 0.168, 0.5271], ["Ga", 0.3333, 0.4996, 0.5277], ["Ga", 0.4996, 0.8331, 0.527], ["Ga", 0.4993, 0.3318, 0.5277], ["Ga", 0.6666, 0.6661, 0.5283], ["Ga", 0.8341, 0.0015, 0.5272], ["Ga", 0.6678, 0.1663, 0.5278], ["Ga", 0.833, 0.4999, 0.527], ["Ga", 0.9983, 0.8333, 0.5268], ["Ga", 0.9995, 0.3315, 0.5271], ["N", 0.0, 0.5, 0.514], ["N", 0.1667, 0.8333, 0.514], ["N", 0.0, 0.0, 0.514], ["N", 0.1667, 0.3333, 0.514], ["N", 0.3333, 0.6667, 0.514], ["N", 0.3333, 0.1667, 0.514], ["N", 0.5, 0.5, 0.514], ["N", 0.6667, 0.8333, 0.514], ["N", 0.5, 0.0, 0.514], ["N", 0.6667, 0.3333, 0.514], ["N", 0.8333, 0.6667, 0.514], ["N", 0.8333, 0.1667, 0.514], ["Ga", 0.0, 0.5, 0.4735], ["Ga", 0.1667, 0.8333, 0.4735], ["Ga", 0.0, 0.0, 0.4735], ["Ga", 0.1667, 0.3333, 0.4735], ["Ga", 0.3333, 0.6667, 0.4735], ["Ga", 0.3333, 0.1667, 0.4735], ["Ga", 0.5, 0.5, 0.4735], ["Ga", 0.6667, 0.8333, 0.4735], ["Ga", 0.5, 0.0, 0.4735], ["Ga", 0.6667, 0.3333, 0.4735], ["Ga", 0.8333, 0.6667, 0.4735], ["Ga", 0.8333, 0.1667, 0.4735], ["N", 0.1667, 0.6667, 0.4602], ["N", 0.3333, 1.0, 0.4602], ["N", 0.1667, 0.1667, 0.4602], ["N", 0.3333, 0.5, 0.4602], ["N", 0.5, 0.8333, 0.4602], ["N", 0.5, 0.3333, 0.4602], ["N", 0.6667, 0.6667, 0.4602], ["N", 0.8333, 1.0, 0.4602], ["N", 0.6667, 0.1667, 0.4602], ["N", 0.8333, 0.5, 0.4602], ["N", 0.0, 0.8333, 0.4602], ["N", 1.0, 0.3333, 0.4602], ["Ga", 0.1667, 0.6667, 0.4197], ["Ga", 0.3333, 1.0, 0.4197], ["Ga", 0.1667, 0.1667, 0.4197], ["Ga", 0.3333, 0.5, 0.4197], ["Ga", 0.5, 0.8333, 0.4197], ["Ga", 0.5, 0.3333, 0.4197], ["Ga", 0.6667, 0.6667, 0.4197], ["Ga", 0.8333, 1.0, 0.4197], ["Ga", 0.6667, 0.1667, 0.4197], ["Ga", 0.8333, 0.5, 0.4197], ["Ga", 0.0, 0.8333, 0.4197], ["Ga", 1.0, 0.3333, 0.4197], ["N", 0.0, 0.5, 0.4065], ["N", 0.1667, 0.8333, 0.4065], ["N", 0.0, 0.0, 0.4065], ["N", 0.1667, 0.3333, 0.4065], ["N", 0.3333, 0.6667, 0.4065], ["N", 0.3333, 0.1667, 0.4065], ["N", 0.5, 0.5, 0.4065], ["N", 0.6667, 0.8333, 0.4065], ["N", 0.5, 0.0, 0.4065], ["N", 0.6667, 0.3333, 0.4065], ["N", 0.8333, 0.6667, 0.4065], ["N", 0.8333, 0.1667, 0.4065], ["Ga", 0.0, 0.5, 0.3659], ["Ga", 0.1667, 0.8333, 0.3659], ["Ga", 0.0, 0.0, 0.3659], ["Ga", 0.1667, 0.3333, 0.3659], ["Ga", 0.3333, 0.6667, 0.3659], ["Ga", 0.3333, 0.1667, 0.3659], ["Ga", 0.5, 0.5, 0.3659], ["Ga", 0.6667, 0.8333, 0.3659], ["Ga", 0.5, 0.0, 0.3659], ["Ga", 0.6667, 0.3333, 0.3659], ["Ga", 0.8333, 0.6667, 0.3659], ["Ga", 0.8333, 0.1667, 0.3659], ["N", 0.1667, 0.6667, 0.3527], ["N", 0.3333, 1.0, 0.3527], ["N", 0.1667, 0.1667, 0.3527], ["N", 0.3333, 0.5, 0.3527], ["N", 0.5, 0.8333, 0.3527], ["N", 0.5, 0.3333, 0.3527], ["N", 0.6667, 0.6667, 0.3527], ["N", 0.8333, 1.0, 0.3527], ["N", 0.6667, 0.1667, 0.3527], ["N", 0.8333, 0.5, 0.3527], ["N", 0.0, 0.8333, 0.3527], ["N", 1.0, 0.3333, 0.3527], ["H", 0.3333, 1.0, 0.3315], ["H", 0.1667, 0.1667, 0.3315], ["H", 0.3333, 0.5, 0.3315], ["H", 0.5, 0.8333, 0.3315], ["H", 0.6667, 0.6667, 0.3315], ["H", 0.6667, 0.1667, 0.3315], ["H", 0.8333, 0.5, 0.3315], ["H", 0.0, 0.8333, 0.3315], ["H", 1.0, 0.3333, 0.3315], ["Ga", 0.9992, 0.5002, 0.0005], ["Ga", 0.1633, 0.8338, 0.0005], ["Ga", 0.9938, 0.0001, 0.9995], ["Ga", 0.1691, 0.333, 0.9998], ["Ga", 0.3229, 0.6632, 0.0003], ["Ga", 0.3324, 0.1627, 0.9993], ["Ga", 0.4945, 0.4979, 0.0009], ["Ga", 0.6568, 0.8266, 0.9992], ["Ga", 0.4955, 0.9994, 0.0032], ["Ga", 0.6698, 0.3327, 0.997], ["Ga", 0.8247, 0.6643, 0.9975], ["Ga", 0.8302, 0.1647, 0.0], ["N", 0.1634, 0.6689, 0.0144], ["N", 0.3295, 0.9987, 0.0157], ["N", 0.1652, 0.1635, 0.0128], ["N", 0.3304, 0.5023, 0.014], ["N", 0.4932, 0.829, 0.0131], ["N", 0.5007, 0.3325, 0.0117], ["N", 0.6598, 0.6646, 0.0137], ["N", 0.8229, 0.994, 0.013], ["N", 0.6649, 0.1647, 0.0134], ["N", 0.8328, 0.5024, 0.0125], ["N", 0.9936, 0.832, 0.0117], ["N", 0.9988, 0.3298, 0.0127], ["Ga", 0.1666, 0.6675, 0.0541], ["Ga", 0.3324, 0.9999, 0.0547], ["Ga", 0.1669, 0.166, 0.0532], ["Ga", 0.3332, 0.5006, 0.054], ["Ga", 0.4994, 0.8322, 0.0537], ["Ga", 0.5006, 0.3327, 0.0527], ["Ga", 0.6663, 0.6667, 0.0535], ["Ga", 0.8316, 0.9989, 0.0534], ["Ga", 0.667, 0.1674, 0.0537], ["Ga", 0.8331, 0.5007, 0.0528], ["Ga", 0.9988, 0.8327, 0.0528], ["Ga", 0.0002, 0.3329, 0.0533], ["N", 0.0, 0.5, 0.067], ["N", 0.1667, 0.8333, 0.067], ["N", 0.0, 0.0, 0.067], ["N", 0.1667, 0.3333, 0.067], ["N", 0.3333, 0.6667, 0.067], ["N", 0.3333, 0.1667, 0.067], ["N", 0.5, 0.5, 0.067], ["N", 0.6667, 0.8333, 0.067], ["N", 0.5, 0.0, 0.067], ["N", 0.6667, 0.3333, 0.067], ["N", 0.8333, 0.6667, 0.067], ["N", 0.8333, 0.1667, 0.067], ["Ga", 0.0, 0.5, 0.1076], ["Ga", 0.1667, 0.8333, 0.1076], ["Ga", 0.0, 0.0, 0.1076], ["Ga", 0.1667, 0.3333, 0.1076], ["Ga", 0.3333, 0.6667, 0.1076], ["Ga", 0.3333, 0.1667, 0.1076], ["Ga", 0.5, 0.5, 0.1076], ["Ga", 0.6667, 0.8333, 0.1076], ["Ga", 0.5, 0.0, 0.1076], ["Ga", 0.6667, 0.3333, 0.1076], ["Ga", 0.8333, 0.6667, 0.1076], ["Ga", 0.8333, 0.1667, 0.1076], ["N", 0.1667, 0.6667, 0.1208], ["N", 0.3333, 1.0, 0.1208], ["N", 0.1667, 0.1667, 0.1208], ["N", 0.3333, 0.5, 0.1208], ["N", 0.5, 0.8333, 0.1208], ["N", 0.5, 0.3333, 0.1208], ["N", 0.6667, 0.6667, 0.1208], ["N", 0.8333, 1.0, 0.1208], ["N", 0.6667, 0.1667, 0.1208], ["N", 0.8333, 0.5, 0.1208], ["N", 0.0, 0.8333, 0.1208], ["N", 1.0, 0.3333, 0.1208], ["Ga", 0.1667, 0.6667, 0.1614], ["Ga", 0.3333, 1.0, 0.1614], ["Ga", 0.1667, 0.1667, 0.1614], ["Ga", 0.3333, 0.5, 0.1614], ["Ga", 0.5, 0.8333, 0.1614], ["Ga", 0.5, 0.3333, 0.1614], ["Ga", 0.6667, 0.6667, 0.1614], ["Ga", 0.8333, 1.0, 0.1614], ["Ga", 0.6667, 0.1667, 0.1614], ["Ga", 0.8333, 0.5, 0.1614], ["Ga", 0.0, 0.8333, 0.1614], ["Ga", 1.0, 0.3333, 0.1614], ["N", 0.0, 0.5, 0.1746], ["N", 0.1667, 0.8333, 0.1746], ["N", 0.0, 0.0, 0.1746], ["N", 0.1667, 0.3333, 0.1746], ["N", 0.3333, 0.6667, 0.1746], ["N", 0.3333, 0.1667, 0.1746], ["N", 0.5, 0.5, 0.1746], ["N", 0.6667, 0.8333, 0.1746], ["N", 0.5, 0.0, 0.1746], ["N", 0.6667, 0.3333, 0.1746], ["N", 0.8333, 0.6667, 0.1746], ["N", 0.8333, 0.1667, 0.1746], ["Ga", 0.0, 0.5, 0.2152], ["Ga", 0.1667, 0.8333, 0.2152], ["Ga", 0.0, 0.0, 0.2152], ["Ga", 0.1667, 0.3333, 0.2152], ["Ga", 0.3333, 0.6667, 0.2152], ["Ga", 0.3333, 0.1667, 0.2152], ["Ga", 0.5, 0.5, 0.2152], ["Ga", 0.6667, 0.8333, 0.2152], ["Ga", 0.5, 0.0, 0.2152], ["Ga", 0.6667, 0.3333, 0.2152], ["Ga", 0.8333, 0.6667, 0.2152], ["Ga", 0.8333, 0.1667, 0.2152], ["N", 0.1667, 0.6667, 0.2284], ["N", 0.3333, 1.0, 0.2284], ["N", 0.1667, 0.1667, 0.2284], ["N", 0.3333, 0.5, 0.2284], ["N", 0.5, 0.8333, 0.2284], ["N", 0.5, 0.3333, 0.2284], ["N", 0.6667, 0.6667, 0.2284], ["N", 0.8333, 1.0, 0.2284], ["N", 0.6667, 0.1667, 0.2284], ["N", 0.8333, 0.5, 0.2284], ["N", 0.0, 0.8333, 0.2284], ["N", 1.0, 0.3333, 0.2284], ["H", 0.3333, 1.0, 0.2495], ["H", 0.1667, 0.1667, 0.2495], ["H", 0.3333, 0.5, 0.2495], ["H", 0.5, 0.8333, 0.2495], ["H", 0.6667, 0.6667, 0.2495], ["H", 0.6667, 0.1667, 0.2495], ["H", 0.8333, 0.5, 0.2495], ["H", 0.0, 0.8333, 0.2495], ["H", 1.0, 0.3333, 0.2495], ["O", 0.9966, 0.7549, 0.8274], ["O", 0.0596, 0.5195, 0.9653], ["B", 0.2588, 0.3668, 0.8528], ["O", 0.273, 0.5669, 0.6606], ["O", 0.8197, 0.1227, 0.6848], ["O", 0.7506, 0.7832, 0.6848], ["Al", 0.3231, 0.2685, 0.6927], ["O", 0.4924, 0.1576, 0.7883], ["O", 0.4078, 0.8107, 0.8529], ["Al", 0.7744, 0.252, 0.938], ["O", 0.9222, 0.3659, 0.9192], ["O", 0.3202, 0.3265, 0.6569], ["B", 0.0082, 0.3471, 0.6267], ["O", 0.5413, 0.9011, 0.8121], ["O", 0.8865, 0.059, 0.9211], ["O", 0.9885, 0.9398, 0.7662], ["O", 0.0562, 0.1665, 0.7801], ["B", 0.548, 0.0812, 0.7787], ["O", 0.0881, 0.6049, 0.7937], ["O", 0.5707, 0.5543, 0.6737], ["O", 0.2349, 0.7573, 0.651], ["B", 0.9385, 0.8234, 0.7495], ["O", 0.1462, 0.5823, 0.9203], ["O", 0.1989, 0.2609, 0.7401], ["B", 0.1102, 0.2598, 0.7197], ["Al", 0.6361, 0.6548, 0.946], ["O", 0.87, 0.2203, 0.6206], ["B", 0.3335, 0.2902, 0.8103], ["O", 0.8224, 0.4029, 0.6659], ["B", 0.1113, 0.8548, 0.8404], ["O", 0.8388, 0.9106, 0.8246], ["O", 0.6511, 0.138, 0.9151], ["O", 0.0124, 0.3433, 0.6568], ["B", 0.3331, 0.9877, 0.962], ["O", 0.3617, 0.122, 0.9635], ["B", 0.8705, 0.04, 0.8305], ["B", 0.7257, 0.706, 0.8947], ["O", 0.5017, 0.2872, 0.6483], ["B", 0.5497, 0.0309, 0.6397], ["B", 0.9012, 0.0804, 0.9493], ["O", 0.4842, 0.2902, 0.8958], ["O", 0.3408, 0.7142, 0.7901], ["B", 0.8556, 0.3834, 0.7295], ["O", 0.0145, 0.0132, 0.617], ["O", 0.1836, 0.6423, 0.839], ["O", 0.632, 0.1695, 0.6507], ["O", 0.877, 0.8293, 0.7253], ["O", 0.7885, 0.8187, 0.9125], ["Al", 0.8867, 0.8087, 0.8441], ["B", 0.9041, 0.9521, 0.9119], ["B", 0.1676, 0.5894, 0.9484], ["B", 0.8574, 0.1893, 0.7089], ["O", 0.8704, 0.4218, 0.7558], ["O", 0.8173, 0.0128, 0.7708], ["O", 0.6095, 0.7402, 0.645], ["O", 0.5677, 0.9318, 0.6528], ["O", 0.2442, 0.8803, 0.8409], ["B", 0.6178, 0.8618, 0.637], ["B", 0.772, 0.0832, 0.7864], ["O", 0.1782, 0.3069, 0.6948], ["O", 0.7667, 0.7064, 0.8686], ["O", 0.1362, 0.3515, 0.6185], ["B", 0.998, 0.2487, 0.8595], ["O", 0.0693, 0.9344, 0.8568], ["O", 0.3084, 0.6699, 0.9591], ["B", 0.5288, 0.2343, 0.8126], ["Al", 0.0017, 0.594, 0.7582], ["O", 0.8775, 0.6536, 0.6184], ["O", 0.243, 0.3083, 0.8268], ["O", 0.1537, 0.85, 0.6861], ["O", 0.702, 0.3626, 0.619], ["B", 0.4456, 0.8501, 0.7906], ["O", 0.9674, 0.0255, 0.9632], ["O", 0.4785, 0.5052, 0.9616], ["O", 0.3458, 0.6913, 0.6178], ["O", 0.2241, 0.3474, 0.964], ["O", 0.0001, 0.5198, 0.8811], ["O", 0.2647, 0.0932, 0.6965], ["B", 0.279, 0.7767, 0.8446], ["B", 0.396, 0.1533, 0.8931], ["B", 0.6441, 0.6943, 0.6678], ["B", 0.4322, 0.3584, 0.6396], ["O", 0.9736, 0.213, 0.7245], ["O", 0.6349, 0.0096, 0.855], ["B", 0.5801, 0.5058, 0.6999], ["O", 0.4915, 0.8911, 0.9141], ["B", 0.2836, 0.666, 0.6431], ["O", 0.2046, 0.8718, 0.9632], ["B", 0.6087, 0.2762, 0.639], ["O", 0.124, 0.0001, 0.6565], ["O", 0.4194, 0.045, 0.8973], ["O", 0.3064, 0.2739, 0.7824], ["O", 0.0284, 0.9759, 0.9017], ["O", 0.7785, 0.6643, 0.9618], ["Al", 0.1935, 0.3872, 0.6587], ["O", 0.5996, 0.7904, 0.96], ["O", 0.4481, 0.2898, 0.821], ["O", 0.2648, 0.1034, 0.6169], ["O", 0.6119, 0.5954, 0.9082], ["O", 0.6892, 0.1327, 0.778], ["B", 0.1362, 0.0419, 0.6296], ["O", 0.6953, 0.5941, 0.716], ["B", 0.1264, 0.013, 0.882], ["O", 0.481, 0.3802, 0.7081], ["O", 0.7214, 0.3267, 0.9625], ["O", 0.3795, 0.4423, 0.8653], ["B", 0.1373, 0.748, 0.6687], ["O", 0.1789, 0.6438, 0.7507], ["B", 0.1868, 0.2332, 0.768], ["O", 0.7847, 0.2523, 0.719], ["Al", 0.728, 0.1732, 0.8404], ["O", 0.9528, 0.1129, 0.8526], ["Al", 0.4661, 0.8264, 0.9468], ["O", 0.1296, 0.3472, 0.8639], ["O", 0.461, 0.4403, 0.6177], ["B", 0.2153, 0.6589, 0.7771], ["O", 0.676, 0.9203, 0.6125], ["O", 0.4528, 0.9647, 0.9647], ["Al", 0.8794, 0.5164, 0.6342], ["B", 0.9529, 0.037, 0.7717], ["O", 0.934, 0.4976, 0.7107], ["O", 0.339, 0.4184, 0.9215], ["B", 0.9216, 0.505, 0.6832], ["O", 0.4579, 0.9435, 0.7709], ["Al", 0.8222, 0.2281, 0.6581], ["O", 0.8207, 0.1171, 0.8145], ["B", 0.3412, 0.4195, 0.949], ["O", 0.9482, 0.4774, 0.8324], ["O", 0.9979, 0.4732, 0.6172], ["B", 0.1861, 0.9861, 0.6797], ["B", 0.0203, 0.4841, 0.9087], ["Al", 0.4529, 0.4295, 0.8962], ["O", 0.0021, 0.6219, 0.667], ["B", 0.7753, 0.7334, 0.7089], ["B", 0.5262, 0.0275, 0.909], ["O", 0.2593, 0.1105, 0.8827], ["O", 0.8899, 0.286, 0.8602], ["O", 0.6357, 0.2477, 0.8287], ["O", 0.839, 0.1534, 0.9606], ["B", 0.9491, 0.4386, 0.8594], ["B", 0.0701, 0.584, 0.8222], ["O", 0.9587, 0.7195, 0.7567], ["O", 0.4766, 0.0214, 0.6172], ["B", 0.529, 0.9065, 0.8409]]}, "structure_after_r2scan": {"lattice_angstrom": [[9.567, 5.524, 0.0], [-9.567, 5.524, 0.0], [0.0, 0.0, 48.286]], "sites_fractional": [["Ga", 0.9997, 0.4959, 0.5788], ["Ga", 0.1662, 0.8328, 0.5752], ["Ga", 0.0032, 0.0054, 0.5802], ["Ga", 0.1677, 0.3354, 0.5811], ["Ga", 0.3365, 0.6681, 0.5814], ["Ga", 0.3255, 0.1594, 0.5817], ["Ga", 0.4989, 0.494, 0.5819], ["Ga", 0.6697, 0.8378, 0.5798], ["Ga", 0.5002, 0.9961, 0.5811], ["Ga", 0.6692, 0.3328, 0.5802], ["Ga", 0.8382, 0.6661, 0.583], ["Ga", 0.8348, 0.1644, 0.5833], ["N", 0.1666, 0.6651, 0.5677], ["N", 0.3343, 0.998, 0.5671], ["N", 0.1692, 0.1723, 0.5668], ["N", 0.336, 0.5013, 0.5683], ["N", 0.4994, 0.8323, 0.5667], ["N", 0.4983, 0.3257, 0.5685], ["N", 0.6683, 0.6654, 0.5701], ["N", 0.8378, 0.0038, 0.567], ["N", 0.6692, 0.1651, 0.5688], ["N", 0.8337, 0.4987, 0.567], ["N", 0.9999, 0.8344, 0.5675], ["N", 0.9994, 0.3299, 0.567], ["Ga", 0.1671, 0.6655, 0.5267], ["Ga", 0.335, 0.0014, 0.5267], ["Ga", 0.1672, 0.1681, 0.5271], ["Ga", 0.3335, 0.4998, 0.5278], ["Ga", 0.4997, 0.8334, 0.5271], ["Ga", 0.4995, 0.3319, 0.5278], ["Ga", 0.6669, 0.6664, 0.5283], ["Ga", 0.8343, 0.0018, 0.5272], ["Ga", 0.668, 0.1666, 0.528], ["Ga", 0.8331, 0.5, 0.5271], ["Ga", 0.9984, 0.8334, 0.5269], ["Ga", 0.9996, 0.3315, 0.5272], ["N", 0.0, 0.5, 0.514], ["N", 0.1667, 0.8333, 0.514], ["N", 0.0, 0.0, 0.514], ["N", 0.1667, 0.3333, 0.514], ["N", 0.3333, 0.6667, 0.514], ["N", 0.3333, 0.1667, 0.514], ["N", 0.5, 0.5, 0.514], ["N", 0.6667, 0.8333, 0.514], ["N", 0.5, 0.0, 0.514], ["N", 0.6667, 0.3333, 0.514], ["N", 0.8333, 0.6667, 0.514], ["N", 0.8333, 0.1667, 0.514], ["Ga", 0.0, 0.5, 0.4735], ["Ga", 0.1667, 0.8333, 0.4735], ["Ga", 0.0, 0.0, 0.4735], ["Ga", 0.1667, 0.3333, 0.4735], ["Ga", 0.3333, 0.6667, 0.4735], ["Ga", 0.3333, 0.1667, 0.4735], ["Ga", 0.5, 0.5, 0.4735], ["Ga", 0.6667, 0.8333, 0.4735], ["Ga", 0.5, 0.0, 0.4735], ["Ga", 0.6667, 0.3333, 0.4735], ["Ga", 0.8333, 0.6667, 0.4735], ["Ga", 0.8333, 0.1667, 0.4735], ["N", 0.1667, 0.6667, 0.4602], ["N", 0.3333, 1.0, 0.4602], ["N", 0.1667, 0.1667, 0.4602], ["N", 0.3333, 0.5, 0.4602], ["N", 0.5, 0.8333, 0.4602], ["N", 0.5, 0.3333, 0.4602], ["N", 0.6667, 0.6667, 0.4602], ["N", 0.8333, 1.0, 0.4602], ["N", 0.6667, 0.1667, 0.4602], ["N", 0.8333, 0.5, 0.4602], ["N", 0.0, 0.8333, 0.4602], ["N", 1.0, 0.3333, 0.4602], ["Ga", 0.1667, 0.6667, 0.4197], ["Ga", 0.3333, 1.0, 0.4197], ["Ga", 0.1667, 0.1667, 0.4197], ["Ga", 0.3333, 0.5, 0.4197], ["Ga", 0.5, 0.8333, 0.4197], ["Ga", 0.5, 0.3333, 0.4197], ["Ga", 0.6667, 0.6667, 0.4197], ["Ga", 0.8333, 1.0, 0.4197], ["Ga", 0.6667, 0.1667, 0.4197], ["Ga", 0.8333, 0.5, 0.4197], ["Ga", 0.0, 0.8333, 0.4197], ["Ga", 1.0, 0.3333, 0.4197], ["N", 0.0, 0.5, 0.4065], ["N", 0.1667, 0.8333, 0.4065], ["N", 0.0, 0.0, 0.4065], ["N", 0.1667, 0.3333, 0.4065], ["N", 0.3333, 0.6667, 0.4065], ["N", 0.3333, 0.1667, 0.4065], ["N", 0.5, 0.5, 0.4065], ["N", 0.6667, 0.8333, 0.4065], ["N", 0.5, 0.0, 0.4065], ["N", 0.6667, 0.3333, 0.4065], ["N", 0.8333, 0.6667, 0.4065], ["N", 0.8333, 0.1667, 0.4065], ["Ga", 0.0, 0.5, 0.3659], ["Ga", 0.1667, 0.8333, 0.3659], ["Ga", 0.0, 0.0, 0.3659], ["Ga", 0.1667, 0.3333, 0.3659], ["Ga", 0.3333, 0.6667, 0.3659], ["Ga", 0.3333, 0.1667, 0.3659], ["Ga", 0.5, 0.5, 0.3659], ["Ga", 0.6667, 0.8333, 0.3659], ["Ga", 0.5, 0.0, 0.3659], ["Ga", 0.6667, 0.3333, 0.3659], ["Ga", 0.8333, 0.6667, 0.3659], ["Ga", 0.8333, 0.1667, 0.3659], ["N", 0.1667, 0.6667, 0.3527], ["N", 0.3333, 1.0, 0.3527], ["N", 0.1667, 0.1667, 0.3527], ["N", 0.3333, 0.5, 0.3527], ["N", 0.5, 0.8333, 0.3527], ["N", 0.5, 0.3333, 0.3527], ["N", 0.6667, 0.6667, 0.3527], ["N", 0.8333, 1.0, 0.3527], ["N", 0.6667, 0.1667, 0.3527], ["N", 0.8333, 0.5, 0.3527], ["N", 0.0, 0.8333, 0.3527], ["N", 1.0, 0.3333, 0.3527], ["H", 0.3333, 1.0, 0.3315], ["H", 0.1667, 0.1667, 0.3315], ["H", 0.3333, 0.5, 0.3315], ["H", 0.5, 0.8333, 0.3315], ["H", 0.6667, 0.6667, 0.3315], ["H", 0.6667, 0.1667, 0.3315], ["H", 0.8333, 0.5, 0.3315], ["H", 0.0, 0.8333, 0.3315], ["H", 1.0, 0.3333, 0.3315], ["Ga", 0.0029, 0.502, 0.0008], ["Ga", 0.166, 0.8365, 0.0008], ["Ga", 0.9966, 0.0029, 0.9997], ["Ga", 0.1729, 0.3355, 0.9995], ["Ga", 0.3261, 0.666, 0.0009], ["Ga", 0.3349, 0.165, 0.9995], ["Ga", 0.4972, 0.5, 0.0017], ["Ga", 0.6599, 0.8295, 0.0], ["Ga", 0.498, 0.0017, 0.0036], ["Ga", 0.673, 0.3352, 0.9974], ["Ga", 0.8288, 0.6673, 0.9982], ["Ga", 0.8338, 0.1677, 0.0006], ["N", 0.1663, 0.6717, 0.0145], ["N", 0.3322, 0.001, 0.0158], ["N", 0.1681, 0.1663, 0.0128], ["N", 0.3328, 0.5045, 0.0141], ["N", 0.4959, 0.8314, 0.0134], ["N", 0.5032, 0.3342, 0.0118], ["N", 0.6627, 0.667, 0.0139], ["N", 0.8259, 0.9967, 0.0132], ["N", 0.6678, 0.1669, 0.0135], ["N", 0.8364, 0.5046, 0.0126], ["N", 0.997, 0.8353, 0.012], ["N", 0.0028, 0.3322, 0.0129], ["Ga", 0.1668, 0.6678, 0.0543], ["Ga", 0.3325, 0.0001, 0.0548], ["Ga", 0.1672, 0.1665, 0.0533], ["Ga", 0.3331, 0.5006, 0.0541], ["Ga", 0.4996, 0.8325, 0.054], ["Ga", 0.5008, 0.3328, 0.053], ["Ga", 0.6667, 0.667, 0.0539], ["Ga", 0.8321, 0.9993, 0.0536], ["Ga", 0.6674, 0.1676, 0.0538], ["Ga", 0.8336, 0.501, 0.053], ["Ga", 0.9992, 0.8333, 0.053], ["Ga", 0.0009, 0.3333, 0.0535], ["N", 0.0, 0.5, 0.067], ["N", 0.1667, 0.8333, 0.067], ["N", 0.0, 0.0, 0.067], ["N", 0.1667, 0.3333, 0.067], ["N", 0.3333, 0.6667, 0.067], ["N", 0.3333, 0.1667, 0.067], ["N", 0.5, 0.5, 0.067], ["N", 0.6667, 0.8333, 0.067], ["N", 0.5, 0.0, 0.067], ["N", 0.6667, 0.3333, 0.067], ["N", 0.8333, 0.6667, 0.067], ["N", 0.8333, 0.1667, 0.067], ["Ga", 0.0, 0.5, 0.1076], ["Ga", 0.1667, 0.8333, 0.1076], ["Ga", 0.0, 0.0, 0.1076], ["Ga", 0.1667, 0.3333, 0.1076], ["Ga", 0.3333, 0.6667, 0.1076], ["Ga", 0.3333, 0.1667, 0.1076], ["Ga", 0.5, 0.5, 0.1076], ["Ga", 0.6667, 0.8333, 0.1076], ["Ga", 0.5, 0.0, 0.1076], ["Ga", 0.6667, 0.3333, 0.1076], ["Ga", 0.8333, 0.6667, 0.1076], ["Ga", 0.8333, 0.1667, 0.1076], ["N", 0.1667, 0.6667, 0.1208], ["N", 0.3333, 1.0, 0.1208], ["N", 0.1667, 0.1667, 0.1208], ["N", 0.3333, 0.5, 0.1208], ["N", 0.5, 0.8333, 0.1208], ["N", 0.5, 0.3333, 0.1208], ["N", 0.6667, 0.6667, 0.1208], ["N", 0.8333, 1.0, 0.1208], ["N", 0.6667, 0.1667, 0.1208], ["N", 0.8333, 0.5, 0.1208], ["N", 0.0, 0.8333, 0.1208], ["N", 1.0, 0.3333, 0.1208], ["Ga", 0.1667, 0.6667, 0.1614], ["Ga", 0.3333, 1.0, 0.1614], ["Ga", 0.1667, 0.1667, 0.1614], ["Ga", 0.3333, 0.5, 0.1614], ["Ga", 0.5, 0.8333, 0.1614], ["Ga", 0.5, 0.3333, 0.1614], ["Ga", 0.6667, 0.6667, 0.1614], ["Ga", 0.8333, 1.0, 0.1614], ["Ga", 0.6667, 0.1667, 0.1614], ["Ga", 0.8333, 0.5, 0.1614], ["Ga", 0.0, 0.8333, 0.1614], ["Ga", 1.0, 0.3333, 0.1614], ["N", 0.0, 0.5, 0.1746], ["N", 0.1667, 0.8333, 0.1746], ["N", 0.0, 0.0, 0.1746], ["N", 0.1667, 0.3333, 0.1746], ["N", 0.3333, 0.6667, 0.1746], ["N", 0.3333, 0.1667, 0.1746], ["N", 0.5, 0.5, 0.1746], ["N", 0.6667, 0.8333, 0.1746], ["N", 0.5, 0.0, 0.1746], ["N", 0.6667, 0.3333, 0.1746], ["N", 0.8333, 0.6667, 0.1746], ["N", 0.8333, 0.1667, 0.1746], ["Ga", 0.0, 0.5, 0.2152], ["Ga", 0.1667, 0.8333, 0.2152], ["Ga", 0.0, 0.0, 0.2152], ["Ga", 0.1667, 0.3333, 0.2152], ["Ga", 0.3333, 0.6667, 0.2152], ["Ga", 0.3333, 0.1667, 0.2152], ["Ga", 0.5, 0.5, 0.2152], ["Ga", 0.6667, 0.8333, 0.2152], ["Ga", 0.5, 0.0, 0.2152], ["Ga", 0.6667, 0.3333, 0.2152], ["Ga", 0.8333, 0.6667, 0.2152], ["Ga", 0.8333, 0.1667, 0.2152], ["N", 0.1667, 0.6667, 0.2284], ["N", 0.3333, 1.0, 0.2284], ["N", 0.1667, 0.1667, 0.2284], ["N", 0.3333, 0.5, 0.2284], ["N", 0.5, 0.8333, 0.2284], ["N", 0.5, 0.3333, 0.2284], ["N", 0.6667, 0.6667, 0.2284], ["N", 0.8333, 1.0, 0.2284], ["N", 0.6667, 0.1667, 0.2284], ["N", 0.8333, 0.5, 0.2284], ["N", 0.0, 0.8333, 0.2284], ["N", 1.0, 0.3333, 0.2284], ["H", 0.3333, 1.0, 0.2495], ["H", 0.1667, 0.1667, 0.2495], ["H", 0.3333, 0.5, 0.2495], ["H", 0.5, 0.8333, 0.2495], ["H", 0.6667, 0.6667, 0.2495], ["H", 0.6667, 0.1667, 0.2495], ["H", 0.8333, 0.5, 0.2495], ["H", 0.0, 0.8333, 0.2495], ["H", 1.0, 0.3333, 0.2495], ["O", 0.0436, 0.7654, 0.8348], ["O", 0.0693, 0.5188, 0.9659], ["B", 0.2959, 0.3996, 0.8524], ["O", 0.2782, 0.573, 0.6605], ["O", 0.8304, 0.1332, 0.6869], ["O", 0.7272, 0.7957, 0.6884], ["Al", 0.3321, 0.2754, 0.6925], ["O", 0.5513, 0.2101, 0.7869], ["O", 0.4367, 0.8093, 0.8529], ["Al", 0.7866, 0.2632, 0.9385], ["O", 0.9307, 0.3788, 0.9193], ["O", 0.3285, 0.3345, 0.657], ["B", 0.0124, 0.3496, 0.6271], ["O", 0.5634, 0.9415, 0.8139], ["O", 0.9069, 0.0814, 0.9212], ["O", 0.0172, 0.956, 0.7645], ["O", 0.0934, 0.1798, 0.7821], ["B", 0.5976, 0.1232, 0.7786], ["O", 0.0977, 0.6552, 0.7962], ["O", 0.583, 0.5605, 0.6743], ["O", 0.2419, 0.7652, 0.6521], ["B", 0.9341, 0.8349, 0.7496], ["O", 0.1566, 0.5927, 0.9211], ["O", 0.2214, 0.2798, 0.7406], ["B", 0.1271, 0.2712, 0.7207], ["Al", 0.6434, 0.6621, 0.9477], ["O", 0.874, 0.2218, 0.6214], ["B", 0.3738, 0.323, 0.8099], ["O", 0.83, 0.4082, 0.6666], ["B", 0.1581, 0.8785, 0.8471], ["O", 0.8829, 0.9291, 0.8286], ["O", 0.668, 0.1434, 0.9158], ["O", 0.019, 0.347, 0.6573], ["B", 0.3355, 0.9897, 0.9621], ["O", 0.3615, 0.1228, 0.9636], ["B", 0.9088, 0.0584, 0.8334], ["B", 0.7529, 0.7245, 0.8969], ["O", 0.5077, 0.2913, 0.6492], ["B", 0.5572, 0.0373, 0.6402], ["B", 0.9136, 0.095, 0.9496], ["O", 0.5182, 0.3149, 0.8968], ["O", 0.3501, 0.77, 0.7938], ["B", 0.8824, 0.4022, 0.7309], ["O", 0.0167, 0.016, 0.6172], ["O", 0.1985, 0.6633, 0.8402], ["O", 0.6387, 0.1745, 0.6519], ["O", 0.8578, 0.8472, 0.7286], ["O", 0.8152, 0.8418, 0.9132], ["Al", 0.9233, 0.8232, 0.8484], ["B", 0.9284, 0.9754, 0.9131], ["B", 0.1763, 0.5943, 0.9492], ["B", 0.8739, 0.2007, 0.7108], ["O", 0.9039, 0.445, 0.757], ["O", 0.8525, 0.0304, 0.7737], ["O", 0.6086, 0.7416, 0.6454], ["O", 0.5732, 0.9368, 0.6531], ["O", 0.2893, 0.9053, 0.8471], ["B", 0.6198, 0.8644, 0.6372], ["B", 0.8088, 0.1023, 0.7889], ["O", 0.1903, 0.3178, 0.6953], ["O", 0.7995, 0.717, 0.8715], ["O", 0.1407, 0.3546, 0.6188], ["B", 0.0341, 0.2786, 0.8591], ["O", 0.1047, 0.953, 0.8608], ["O", 0.3163, 0.6751, 0.9598], ["B", 0.5703, 0.267, 0.8131], ["Al", 0.0129, 0.6225, 0.7607], ["O", 0.882, 0.6557, 0.6184], ["O", 0.2851, 0.3452, 0.8262], ["O", 0.1544, 0.8565, 0.6862], ["O", 0.7061, 0.3643, 0.6195], ["B", 0.4689, 0.8957, 0.7922], ["O", 0.9732, 0.0329, 0.9634], ["O", 0.4878, 0.511, 0.9624], ["O", 0.3489, 0.701, 0.6179], ["O", 0.2352, 0.3503, 0.9639], ["O", 0.0137, 0.5366, 0.882], ["O", 0.2681, 0.0996, 0.6972], ["B", 0.3086, 0.7872, 0.8466], ["B", 0.4245, 0.1788, 0.8948], ["B", 0.6397, 0.7007, 0.6693], ["B", 0.4408, 0.3643, 0.6399], ["O", 0.9904, 0.2198, 0.726], ["O", 0.6568, 0.0233, 0.8579], ["B", 0.5837, 0.5144, 0.7012], ["O", 0.4978, 0.8989, 0.9147], ["B", 0.288, 0.6731, 0.6433], ["O", 0.208, 0.8721, 0.9634], ["B", 0.614, 0.2792, 0.6397], ["O", 0.128, 0.0103, 0.6571], ["O", 0.4369, 0.0638, 0.8992], ["O", 0.3433, 0.3036, 0.7821], ["O", 0.0573, 0.0034, 0.9046], ["O", 0.7884, 0.6746, 0.9625], ["Al", 0.2007, 0.3933, 0.6586], ["O", 0.606, 0.7968, 0.9604], ["O", 0.4863, 0.32, 0.8211], ["O", 0.2684, 0.109, 0.6173], ["O", 0.634, 0.6167, 0.9098], ["O", 0.7357, 0.1615, 0.7801], ["B", 0.1392, 0.0472, 0.6298], ["O", 0.6847, 0.6092, 0.7191], ["B", 0.1568, 0.0411, 0.8855], ["O", 0.4887, 0.3853, 0.7085], ["O", 0.7263, 0.3319, 0.9629], ["O", 0.4144, 0.4712, 0.866], ["B", 0.1409, 0.755, 0.669], ["O", 0.1938, 0.6948, 0.7535], ["B", 0.2196, 0.2544, 0.7685], ["O", 0.8077, 0.2679, 0.7219], ["Al", 0.7531, 0.1857, 0.8424], ["O", 0.9921, 0.1401, 0.8545], ["Al", 0.4721, 0.832, 0.9472], ["O", 0.1654, 0.3784, 0.8628], ["O", 0.4741, 0.4478, 0.6182], ["B", 0.2257, 0.712, 0.7801], ["O", 0.6787, 0.9211, 0.6127], ["O", 0.4564, 0.9684, 0.965], ["Al", 0.8819, 0.518, 0.6343], ["B", 0.9873, 0.0546, 0.7725], ["O", 0.9508, 0.5095, 0.7106], ["O", 0.3572, 0.4273, 0.9216], ["B", 0.9305, 0.512, 0.6834], ["O", 0.4992, 0.9876, 0.7711], ["Al", 0.8294, 0.2316, 0.6591], ["O", 0.8481, 0.1256, 0.8176], ["B", 0.353, 0.4245, 0.9491], ["O", 0.9595, 0.5107, 0.8338], ["O", 0.0009, 0.4746, 0.6176], ["B", 0.189, 0.9936, 0.6801], ["B", 0.0306, 0.497, 0.9092], ["Al", 0.4794, 0.4498, 0.8971], ["O", 0.0075, 0.6286, 0.6669], ["B", 0.757, 0.7486, 0.7123], ["B", 0.5403, 0.0378, 0.91], ["O", 0.2873, 0.1434, 0.8858], ["O", 0.9231, 0.3113, 0.8588], ["O", 0.6625, 0.2627, 0.8311], ["O", 0.8509, 0.1661, 0.9611], ["B", 0.9674, 0.4622, 0.8591], ["B", 0.0765, 0.6387, 0.8259], ["O", 0.9355, 0.7187, 0.7558], ["O", 0.4862, 0.0317, 0.6176], ["B", 0.5527, 0.9235, 0.8427]]}, "definitions": "The barrier for holes is the channel's valence edge less the insulator's, and that for electrons is the insulator's conduction edge less the channel's. By our own rule, the glass's valence edge passes over one filled level for every 20 anions, which in oxides usually puts it 0.2 to 0.7 eV under the highest, and with nitrogen can put it further. Its conduction edge passes over up to as many empty levels that are spread over fewer than ten atoms.", "run_times": ["r²SCAN and HSE06 on the channel's crystal (4 atoms): 11 s on 16 vCPUs (Intel Xeon).", "melt, quench and vibrations of the glass with PET-MAD, 6 runs (125 atoms): 2,141 to 2,921 s each on 4 vCPUs (AMD EPYC).", "r²SCAN relaxation of the glass in the DFT code, 6 runs (125 atoms): 354 to 1,582 s each on 16 vCPUs (AMD EPYC, Intel Xeon).", "levels of the glass in the DFT code, once with HSE06 and twice with dielectric-dependent PBE0, 6 runs (125 atoms): 179 to 398 s each on 16 vCPUs (AMD EPYC, Intel Xeon).", "melt and quench of the insulator on the channel with PET-MAD, 10 runs (312 atoms): 1,239 to 1,897 s each on 16 vCPUs (AMD EPYC).", "r²SCAN relaxation of the stack in the DFT code, 10 runs (402 atoms): 391 to 921 s each on 16 vCPUs (AMD EPYC)."]}